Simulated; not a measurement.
{"formula": "LaFe4Si4", "space_group": "I4/m", "property": "magnetic ground state among collinear orders", "method": {"name": "r²SCAN", "program": "dft", "known_error": "On metals of V to Ni other than oxides and halides in our tests, it told rightly whether a magnet has a net moment or is an antiferromagnet in 82 of 96, made strong magnets' net moments 14% too large on average, and gave moments to 13 of 22 that have no magnetic order. Its competing phases and elements may have used any of our builds. Put on one zero, their energies agreed within 0.13 meV per atom in nine of ten, but about one magnetic run in fifty ended in another state."}, "notes": ["The moments are spins alone, and a site's is that within a sphere whose radius is about 0.4 of its atom's shortest bond.", "r²SCAN puts the magnetic metals Cr, Fe and Co too low in energy beside many of their compounds, so one that has been made can seem unstable, most of all where that element is among its competing phases.", "Plain r²SCAN's moments in the antiferromagnetic metals that we tested were about right where the measured ones are large, but 1 to 2 μB too high where those are about 2 μB or less. Plain r²SCAN also gives moments, small or large, to many metals that have no magnetic order."], "caution": "Some of these results are doubtful; see the notes after them.", "values": {"magnetic_order": "antiferromagnetic", "kind_of_order_is_decided_in_this_method": true, "net_moment_μB_per_formula_unit": 0.0, "site_moments_μB": {"Fe": [2.12, -2.12]}, "list_of_orders": [{"order": "the ground state's order (spins opposed in none of the Fe–Fe pairs at 2.40 Å, none at 2.72 Å and all at 3.87 Å)", "energy_meV_per_magnetic_atom": -162}, {"order": "spins opposed in none of the Fe–Fe pairs at 2.40 Å, all at 2.72 Å and all at 3.87 Å", "energy_meV_per_magnetic_atom": -113}, {"order": "spins opposed in all of the Fe–Fe pairs at 2.40 Å, half at 2.72 Å and all at 3.87 Å", "energy_meV_per_magnetic_atom": -69}, {"order": "spins opposed in none of the Fe–Fe pairs at 2.40 Å, all at 2.72 Å and none at 3.87 Å (1.6 μB on Fe)", "energy_meV_per_magnetic_atom": -45}, {"order": "parallel spins", "energy_meV_per_magnetic_atom": 0}]}, "structure": {"cell": {"a": 7.967, "c": 4.252}, "sites": [["La", "2a", 0, 0, 0], ["Fe", "8h", 0.1098, 0.3972, 0], ["Si", "8h", 0.2131, 0.6662, 0]], "relaxed_in": "r²SCAN", "starting_structure": "a calculated one from the Alexandria database"}, "ground_state": {"method": "r²SCAN", "program": "dft", "energy_above_hull_meV_per_atom": 63}, "notes_on_the_results": {"notes": ["By their coarse meshes of k-points, the list's energies can be several meV off.", "Spins are parallel out to 2.72 Å, and opposed in all of the Fe–Fe pairs at 3.87 Å and in none at 4.25 Å. The spins form (100) layers 1.7 to 2.3 Å apart, two up and two down.", "This is the lowest state found from 22 collinear starts. The list's distances and energies, per Fe, are from rougher runs with fewer k-points, on one structure close to the final one. With the two compared states relaxed and with the full k-points, this state lies 154 meV per Fe below parallel spins. The list leaves out further states, from −10.2 up."]}}